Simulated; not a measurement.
{"formula": "NbFeSb", "space_group": "F-43m", "property": "relaxed structure and formation energy", "method": {"name": "r²SCAN", "program": "dft", "known_error": "On compounds other than oxides and halides in our tests, it missed measured formation enthalpies by 0.06 eV per atom and volumes by 1.6% on average."}, "notes": ["A learned potential took the relaxation's first steps, and DFT finished it. No distortion of lower symmetry was looked for, except any that an order of spins or orbitals brings, so the crystal may be unstable against one.", "The values with spin–orbit coupling rest on a further run, with no atom moved. All the others leave it out.", "The hull is built from a list of measured and predicted phases of these elements, in the same method. Most of those were relaxed by a learned potential and then loosely by DFT, which in a few left the potential's cell as it was.", "In our tests the cohesive energies of 22 transition metals missed by 0.4 eV per atom on average, and a compound carries its elements' errors in proportion.", "Our list of phases has no other structure of this formula, so none was compared.", "r²SCAN puts the magnetic metals Cr, Fe and Co too low in energy beside many of their compounds, so one that has been made can seem unstable, most of all where that element is among its competing phases. In our tests, the formation energies of CoSb, Co₂P, Zr₂Co, HfCo₂, FeGe, FeSi and Cr₃Si lay about 0.1 to 0.2 eV per atom above measured ones, but those of Pt's alloys with Cr or Fe (CrPt₃, FePt, FePt₃ and Fe₃Pt) lay about as far below."], "caution": "Some of these results are doubtful; see the notes after them.", "values": {"formation_energy_eV_per_atom": -0.256, "energy_above_hull_meV_per_atom": 0, "cohesive_energy_eV_per_atom": 4.8, "band_gap_eV": 0.74, "gap_is_direct": false, "least_direct_gap_eV": 1.4, "density_g_per_cm3": 8.64, "volume_Å3_per_atom": 17.33, "magnetic_order": "none", "formation_energy_with_spin_orbit_eV_per_atom": -0.254, "band_gap_with_spin_orbit_eV": 0.74, "least_direct_gap_with_spin_orbit_eV": 1.39, "dimensions_of_bonding": 3, "is_polar": false, "nearest_neighbours_Å": {"Fe–Sb": 2.57, "Nb–Fe": 2.57}, "neighbours": {"Nb": "4 Fe at 2.57 Å and 6 Sb at 2.96 Å", "Fe": "4 Nb at 2.57 Å and 4 Sb at 2.57 Å", "Sb": "4 Fe at 2.57 Å and 6 Nb at 2.96 Å"}, "lowest_mixture_of_other_formulas": [{"formula": "Nb5Sb4", "space_group": "I4/m", "share_of_atoms": 0.5, "formation_energy_eV_per_atom": -0.367, "structure_is_from": "the Materials Project"}, {"formula": "Fe", "share_of_atoms": 0.333}, {"formula": "NbSb2", "space_group": "C2/m", "share_of_atoms": 0.167, "formation_energy_eV_per_atom": -0.319, "structure_is_from": "the Materials Project"}], "energy_above_that_mixture_meV_per_atom": -19}, "measured": ["The measured band gap is 0.51 eV, at an unstated temperature, from high-temperature transport measurements, taken here to be of the form with space group F-43m (quoted by Tian et al., arXiv:1912.09643, 2019).", "Measurements find no magnetic order, down to 7 K, by Mössbauer spectroscopy, on a powder (Tian et al., arXiv:1912.09643, 2019).", "The measured Debye temperature is 375 K, from the low-temperature heat capacity, on a polycrystal (Tian et al., Physical Chemistry Chemical Physics, 2018).", "The measured mean linear thermal expansion is 8 × 10⁻⁶/K, a mean over the range, from 300 to 1,073 K, by x-ray diffraction, on a powder (Silpawilawan, thesis, 2020).", "The measured thermal conductivity of the lattice is about 17 W/(m K), at room temperature (quoted by Zhu et al., Nature Communications, 2018).", "A measured gap includes the effects of vibrations and of spin–orbit coupling, which usually narrow it, and an optical one is lower again by the exciton's binding. Where the gap is indirect, a value that isn't said to be direct or indirect may be the lowest direct gap.", "Measured: band gap 0.41 eV (room-temperature FTIR reflectance)."], "structure": {"cell": {"a": 5.925}, "sites": [["Nb", "4a", 0, 0, 0], ["Fe", "4c", 0.25, 0.25, 0.25], ["Sb", "4b", 0.5, 0.5, 0.5]], "relaxed_in": "r²SCAN", "before_relaxation": {"source": "a calculated one from the Materials Project", "space_group": "F-43m", "cell": {"a": 5.941}, "sites": [["Nb", "4a", 0, 0, 0], ["Fe", "4c", 0.25, 0.25, 0.25], ["Sb", "4b", 0.5, 0.5, 0.5]]}}, "notes_on_the_results": {"notes": ["The formation energy is relative to bcc Nb, ferromagnetic bcc Fe and rhombohedral Sb.", "The relaxed crystal is itself among the listed phases, one from the Materials Project, and the Materials Project or the COD lists a sample in its space group.", "No moments survive from a start with parallel spins.", "The band gap is indirect, from L to X. The least direct gap lies at X.", "Without spin–orbit coupling, a narrow gap in r²SCAN of a compound of Sb, Te, Hg or Tl can be too wide as well as too narrow."]}, "run_times": {"relaxation_and_ground_state": ["r²SCAN single point, 4 runs (3 atoms): from 2 s (6×6×6 k-mesh) to 10 s (6×6×6 k-mesh, spin-polarised) on 4 vCPUs, summing to 19 s.", "r²SCAN relaxation (3 atoms, 7×7×7 k-mesh, 4 steps): 5 s on 4 vCPUs (AMD EPYC).", "r²SCAN single point with band energies, 2 runs (3 atoms, 432 k-points): 3 s (bands at 20 k-points) and 5 s (bands at 98 k-points) on 4 vCPUs (Intel Xeon).", "r²SCAN+SOC single point with band energies (3 atoms, 6×6×6 k-mesh, bands at 9 k-points): 10 s on 4 vCPUs (Intel Xeon).", "Together these used 2.8 vCPU-minutes."]}}